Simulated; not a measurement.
{"formula": "Hf5Sn3S", "space_group": "P6_3/mcm", "property": "Mössbauer parameters", "of": {"nucleus": "119Sn"}, "method": {"name": "r²SCAN", "program": "dft", "known_error": "In our tests its isomer shifts missed 27 measured ones by 0.12 mm/s on average, and its splittings were typically a quarter off, and too large for tin(II)."}, "notes": ["The parameters are for atoms at rest. Velocities are for the γ ray of 23.87 keV. The splitting has the sign of eQVzz, for the excited level's tabulated quadrupole moment Q of −132 mb (Stone, IAEA, INDC(NDS)-0833, 2021).", "The isomer shift is against CaSnO₃ or SnO₂, from the density at the nucleus by a straight line that is fitted to the measured shifts of 27 sites. How well it ranks similar crystals hasn't been tested.", "Spin–orbit coupling is left out, which can move the gradients at and beside Hf and Sn. In our tests it moved some heavy elements' by next to nothing, and Bi's in Bi₂Se₃ by over half."], "structure": {"cell": {"a": 8.451, "c": 5.908}, "sites": [["Hf", "4d", "1/3", "2/3", 0], ["Hf", "6g", 0.2551, 0, 0.25], ["Sn", "6g", 0.6017, 0, 0.25], ["S", "2b", 0, 0, 0]], "relaxed_in": "r²SCAN", "starting_structure": "a guess, made by putting other elements into another crystal's structure, and relaxing or resizing it with learned potentials"}, "values": {"sites": {"Sn": {"isomer_shift_mm_per_s": 1.6, "quadrupole_splitting_mm_per_s": -1.06, "Vzz_1e21_V_per_m2": 12.2, "asymmetry": 0.56, "Vzz_axis": "along c"}}}, "ground_state": {"method": "r²SCAN", "program": "dft", "energy_above_hull_meV_per_atom": 0, "magnetic_order": "none"}, "notes_on_the_results": {"notes": ["By Löwdin's projections, Sn's valence shell holds 1.26 s and 3.09 p electrons, of which the p orbital along the axis of Vzz holds 0.96 electrons, and the two across it 1.07 each on average. These counts move charge from anions to cations, so they compare only between sites with like neighbours, and to about 0.03 electron. In our tests an imbalance of under 0.2 electron followed the gradient poorly. In a few test crystals an s electron was worth about +3.6 mm/s of shift, and a p electron −0.4."]}, "run_times": {"this_property": ["r²SCAN single point with electric field gradients, 2 runs (18 atoms): 19 s (324 k-points) and 38 s (704 k-points) on 16 vCPUs (Intel Xeon).", "r²SCAN single point (18 atoms, 324 k-points): 37 s on 16 vCPUs (Intel Xeon).", "Together these used 25 vCPU-minutes."]}}